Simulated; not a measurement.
{"formula": "EuO", "space_group": "Fm-3m", "property": "the elastic constants, and the bulk, shear and Young's moduli", "method": {"name": "small strains, starting from the crystal as relaxed in rVV10", "program": "VASP 6.6.1", "run_in": "rVV10", "as_run": ["VASP strained the relaxed crystal, in rVV10."], "in_general": "The cell is strained slightly along each independent direction, its atoms are relaxed, and the elastic constants are read from the stresses, in the ground state's own method and magnetic order. The moduli are Hill's means for a dense polycrystal at 0 K. They say how a perfect crystal gives at first, and nothing of when it yields or breaks. Our DFT code, VASP or ABINIT gives the forces and stresses, and our own scripts fit the constants to them. Outside our DFT code they also relax the atoms, and they correct VASP's stress for its cutoff.", "caveats": ["The ground state's runs didn't search the filling of the open d or f shell, so a state of lower energy, perhaps with a gap, may have been missed."]}, "notes": ["VASP strained the relaxed crystal, in rVV10."], "structure": {"cell": {"a": 5.064}, "sites": [["Eu", "4a", 0, 0, 0], ["O", "4b", 0.5, 0.5, 0.5]], "relaxed_in": "rVV10", "starting_structure": "a measured one from the Crystallography Open Database"}, "values": {"bulk_modulus_in_GPa": 106, "shear_modulus_in_GPa": 65, "Young's_modulus_in_GPa": 162}, "notes_on_the_results": {"notes": ["Elastic constants in GPa (atoms relaxed under strains of about 2%): C₁₁ = 218, C₁₂ = 50.2, C₄₄ = 54.5.", "A polycrystal, by Hill's mean: bulk modulus 106 GPa, shear modulus 64.8 GPa, Young's modulus 162 GPa, Poisson's ratio 0.25."]}, "run_times": {"this_calculation": ["The learned potential PET-OMat, finite-difference Hessian to precondition DFT's relaxation, 3 runs (2 atoms): 1 s each on 4 vCPUs (AMD EPYC), summing to 3 s.", "VASP, rVV10 relaxation in a fixed cell for the elastic constants, 3 runs (2 atoms, 23×23×23 k-mesh, spin-polarised, 1 step): 63 s to 10 min each on 16 vCPUs (AMD EPYC), summing to 18 min.", "Together these used 4.7 vCPU-hours."]}}